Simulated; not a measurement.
{"material": "amorphous SiO₂/largely crystalline HfO₂ with an oxide layer of 50% Al and 50% Dy, at 3.6×10¹⁴ cations/cm²", "family": "thinner and thicker dipole layers between amorphous silica and largely crystalline hafnia", "design": {"dopant": "Al", "codopant": "Dy", "share": 50, "cations": 4}, "added_cations_1e14_per_cm2": {"Al": 1.81, "Dy": 1.81}, "method": "Learned potentials made this structure. NEP89 quenched the two films, and PET-MAD relaxed them, and then, with every mass set to 25 u, melted the middle of the stack at 5000 K, held it at 3200 K for 4.5 ps, cooled it to 1400 K in 9 ps and then to 100 K, and relaxed it. r²SCAN in our DFT code at 500 eV (PAW, Γ point, dipole correction) then relaxed it for up to 12 steps, towards 0.12 eV/Å. Atoms tagged 0 stayed where the potentials put them, and those tagged 2 moved as one body. The undoped stacks' and crystalline oxides' values were calculated beforehand in our DFT code, with the same PAW files. A threshold shift is the vacuum step of a blank, which is the same stack with a layer of HfO₂, less this stack's. The learned potential is poor for open 4f shells, so it melted Y in place of Dy, and only the DFT relaxation tells the two apart. There Dy is trivalent, with its 4f electrons held in the core, so their levels are left out of the gap. The blank's layer has as many cations as this one. What HSE06 adds to the blank is taken from a blank with eight. No cell was tested for whether bonds still join the silica to the hafnia.", "check_against_measurements": "At this dose the method failed its check. With La, Al and Y, mean shifts from the blank were 0.165 V off, where predicting no shift gives 0.166, though the three came out in the measured order. From the stack with no layer, which wasn't the check's zero, they were 0.05 V off. The measured values were interpolated or scaled from other doses, and the other elements and quantities are unchecked at this one. Measured with Al alone, in other stacks: +40 mV for each 10¹⁴/cm² (Suarez-Segovia et al., IEEE Electron Device Letters), and +0.12 V for 0.56 nm of its oxide (Zheng et al., IEEE Transactions on Electron Devices, 2022). Measured with Dy alone, in other stacks: about −0.25 V from a 1 nm cap, of which an unknown share reached the interface (Van Elshocht et al., Journal of Vacuum Science and Technology B 27, 209, 2009).", "limits": "There is no silicon channel, gate metal or fixed charge, and the layer was put at the interface by hand. The potentials have no explicit long-range electrostatics. PET-MAD's energies favour large dipoles more than r²SCAN's do, so it probably exaggerates differences between layers. The slab's free faces can set its gap. The melt's height is fixed by an assumed volume for each oxide, which the added thickness mostly repeats.", "note": "This is one small glass. Its step scatters from glass to glass by 0.6 to 1.2 V, depending on the layer, so only the mean of many is a prediction. A state's shares are as our DFT code divides it among the atoms, and another division would give other shares.", "caution": "Some of these results are doubtful; see the notes after them.", "zero_of_the_shifts": "The blank only adds HfO₂ to HfO₂, which should shift nothing, yet its vacuum step lies 0.21 ± 0.05 V from that of the stack with no layer, for an unknown cause. So the zero of these shifts is unsure by about that much, and those from the blank were mostly more negative than the measured ones. This layer's mean shift is negative from the blank and positive from the stack with no layer, so the calculation doesn't show which way it moves a threshold.", "threshold_shift_of_all_cells_V": {"mean": -0.112, "standard_error": 0.088, "cells": 124, "mean_from_the_stack_with_no_layer": 0.103}, "left_out_of_the_mean_because": "the gap was under 0.2 eV", "r2SCAN": {"vacuum_step_hafnia_less_silica_eV": -3.019, "slab_gap_eV": 0.063, "highest_filled_state_shares": {"O": 0.95, "Si": 0.05, "Hf": 0.0, "Al": 0.0, "Dy": 0.0}, "lowest_empty_state_shares": {"O": 0.42, "Si": 0.0, "Hf": 0.56, "Al": 0.01, "Dy": 0.01}, "threshold_shift_V": 0.772, "largest_force_left_eV_per_angstrom": 0.086, "dopants": {"Al": {"effective_coordination_number": 4.47, "oxygen_bond_angstrom": 1.797, "share_of_its_oxygens_on_Si": 0.11, "share_of_its_oxygens_on_Hf": 0.89}, "Dy": {"effective_coordination_number": 6.39, "oxygen_bond_angstrom": 2.292, "share_of_its_oxygens_on_Si": 0.57, "share_of_its_oxygens_on_Hf": 0.64}}, "Si_O_Si_bridges": 42, "oxygens_on_one_Si": 12, "O_O_bonds": 0}, "structure_from_the_learned_potentials": {"cell_angstrom": [10.5, 10.5, 28.0], "elements": "O O O O Si Si O Si Si Si Si O O Si O O O O Si O O O Si O O O Si Si O Si Si Si Si O O O O Si O O O Si O Si O O O O Si O O O O O O Si Si O Si O O O O O Si O O O O Si O O Hf O O O O O O O O O O O O O O Hf O Hf O Hf O O Hf O O O O O Hf Hf O Hf O O O O O Hf O Hf Hf Hf O Hf O Hf O Hf O O O O O O Hf Hf Hf O Hf O O O Hf Hf Hf O O O O Hf Hf O O O Al O Dy O Al O O Dy", "tags": "1110011010111111010010010010010001010111011110111000001101001110101001011121111211222112221122121211212122222221122212121212111222121121211211121111111111", "positions_angstrom": [[1.632, 3.405, 11.219], [0.635, 7.507, 13.09], [2.874, 6.285, 12.716], [1.158, 9.436, 7.469], [10.282, 9.322, 8.275], [6.486, 5.104, 14.121], [5.291, 0.893, 14.131], [3.871, 9.848, 6.783], [1.737, 2.967, 12.804], [7.702, 5.45, 6.735], [3.979, 0.128, 9.641], [7.116, 8.15, 11.137], [0.891, 5.882, 11.009], [0.063, 8.997, 13.252], [3.294, 2.3, 15.603], [5.958, 3.652, 14.685], [6.388, 6.367, 6.535], [0.796, 10.027, 12.28], [8.786, 3.986, 9.128], [4.925, 8.612, 6.613], [10.334, 4.252, 9.42], [4.45, 1.598, 9.105], [5.206, 7.167, 7.296], [6.813, 10.45, 12.148], [5.641, 7.363, 8.861], [8.546, 9.056, 5.695], [4.324, 6.974, 12.828], [4.771, 2.083, 7.591], [7.656, 3.997, 6.0], [1.243, 4.577, 10.104], [1.164, 9.407, 5.857], [3.706, 4.853, 8.191], [9.131, 0.048, 6.098], [4.802, 4.768, 9.352], [3.899, 6.18, 7.256], [7.053, 5.076, 12.605], [9.299, 10.493, 7.728], [7.7, 3.691, 12.071], [8.07, 0.914, 14.126], [4.862, 7.131, 11.348], [9.624, 7.906, 7.815], [1.464, 9.658, 10.843], [4.254, 8.3, 13.69], [6.69, 1.138, 13.224], [5.083, 9.609, 10.291], [0.422, 7.996, 5.449], [2.641, 0.233, 10.58], [5.041, 5.877, 13.843], [5.665, 8.074, 10.306], [3.931, 3.467, 7.36], [6.352, 2.299, 7.459], [4.395, 0.877, 6.548], [0.125, 0.099, 5.392], [2.744, 9.601, 5.598], [8.934, 3.511, 13.107], [3.628, 1.309, 14.309], [9.46, 7.758, 6.179], [2.128, 8.185, 11.025], [7.792, 2.586, 6.806], [8.871, 6.288, 5.959], [5.498, 7.783, 16.524], [8.06, 3.681, 10.529], [1.813, 4.188, 13.839], [8.246, 1.367, 5.816], [7.399, 8.988, 12.482], [8.867, 2.793, 8.017], [0.62, 1.953, 13.449], [2.251, 5.004, 8.89], [7.91, 5.144, 8.34], [1.622, 6.934, 11.931], [3.472, 9.816, 8.371], [0.195, 9.544, 9.827], [4.036, 0.713, 18.398], [8.967, 8.967, 12.946], [1.411, 9.57, 22.606], [8.477, 9.685, 18.99], [6.872, 8.706, 14.038], [2.473, 4.68, 16.953], [0.032, 3.256, 16.103], [6.654, 6.072, 22.608], [5.651, 9.846, 18.712], [7.329, 5.819, 15.262], [1.726, 7.82, 20.789], [9.469, 9.575, 22.556], [9.465, 6.079, 22.563], [8.436, 7.952, 16.703], [2.705, 7.558, 16.894], [5.506, 0.822, 22.177], [4.256, 4.329, 20.596], [8.098, 6.076, 21.086], [8.305, 2.048, 18.78], [4.344, 8.11, 18.29], [4.256, 0.822, 20.591], [6.981, 4.324, 20.793], [6.924, 6.39, 17.197], [6.98, 0.824, 20.792], [0.125, 6.187, 17.815], [4.212, 6.082, 22.554], [6.753, 10.187, 16.142], [3.22, 2.181, 13.007], [5.51, 4.324, 22.18], [5.088, 9.285, 15.174], [6.98, 7.824, 20.795], [4.175, 4.638, 18.504], [1.729, 0.822, 20.788], [9.508, 0.824, 20.602], [9.468, 2.574, 22.557], [6.655, 9.574, 22.608], [1.726, 4.326, 20.783], [2.844, 9.572, 21.072], [4.213, 9.575, 22.546], [10.219, 0.534, 18.588], [9.545, 7.749, 18.475], [0.263, 0.822, 22.183], [9.507, 4.326, 20.603], [5.505, 7.823, 22.181], [3.22, 2.693, 18.75], [0.264, 4.323, 22.184], [2.881, 6.121, 18.989], [0.261, 7.821, 22.187], [3.035, 9.537, 19.039], [1.41, 6.069, 22.607], [0.439, 9.197, 18.141], [1.41, 2.576, 22.6], [0.044, 9.413, 14.83], [5.693, 1.878, 17.568], [9.502, 2.368, 14.527], [2.846, 6.074, 21.075], [8.096, 9.574, 21.085], [4.213, 2.574, 22.545], [9.099, 3.528, 17.676], [6.654, 2.573, 22.604], [4.991, 4.442, 16.748], [8.086, 6.446, 18.892], [8.098, 2.573, 21.083], [8.456, 9.467, 15.368], [2.845, 2.575, 21.07], [5.378, 6.313, 18.584], [0.295, 2.585, 18.538], [9.508, 7.821, 20.602], [7.295, 4.409, 17.65], [1.727, 2.748, 17.115], [7.162, 0.452, 17.938], [4.255, 7.822, 20.593], [9.191, 0.349, 16.806], [3.043, 10.357, 14.592], [1.814, 6.219, 17.579], [8.073, 2.701, 16.12], [1.826, 9.47, 16.32], [4.028, 9.885, 16.82], [6.369, 3.289, 16.483], [6.656, 2.474, 12.358], [1.787, 0.8, 17.494], [3.614, 4.452, 14.9]]}, "structure_after_r2SCAN": {"cell_angstrom": [10.5, 10.5, 28.0], "elements": "O O O O Si Si O Si Si Si Si O O Si O O O O Si O O O Si O O O Si Si O Si Si Si Si O O O O Si O O O Si O Si O O O O Si O O O O O O Si Si O Si O O O O O Si O O O O Si O O Hf O O O O O O O O O O O O O O Hf O Hf O Hf O O Hf O O O O O Hf Hf O Hf O O O O O Hf O Hf Hf Hf O Hf O Hf O Hf O O O O O O Hf Hf Hf O Hf O O O Hf Hf Hf O O O O Hf Hf O O O Al O Dy O Al O O Dy", "tags": "1110011010111111010010010010010001010111011110111000001101001110101001011121111211222112221122121211212122222221122212121212111222121121211211121111111111", "positions_angstrom": [[1.403, 3.482, 11.198], [0.331, 7.669, 12.94], [2.735, 6.612, 12.918], [1.158, 9.436, 7.469], [10.282, 9.322, 8.275], [6.392, 5.519, 13.959], [5.144, 1.294, 13.99], [3.871, 9.848, 6.783], [1.502, 3.24, 12.796], [7.702, 5.45, 6.735], [3.933, 0.169, 9.621], [6.979, 8.305, 11.15], [0.939, 5.969, 10.998], [-0.108, 9.204, 13.141], [3.21, 2.749, 15.528], [5.79, 4.089, 14.505], [6.388, 6.367, 6.535], [0.732, 10.209, 12.239], [8.786, 3.986, 9.128], [4.925, 8.612, 6.613], [10.301, 4.389, 9.362], [4.45, 1.598, 9.105], [5.206, 7.167, 7.296], [6.664, 10.784, 11.984], [5.641, 7.363, 8.861], [8.546, 9.056, 5.695], [4.179, 7.365, 12.757], [4.771, 2.083, 7.591], [7.656, 3.997, 6.0], [1.208, 4.666, 10.05], [1.164, 9.407, 5.857], [3.706, 4.853, 8.191], [9.131, 0.048, 6.098], [4.764, 4.812, 9.352], [3.899, 6.18, 7.256], [6.961, 5.433, 12.447], [9.299, 10.493, 7.728], [7.558, 3.991, 11.996], [7.877, 1.287, 13.968], [4.683, 7.227, 11.273], [9.624, 7.906, 7.815], [1.423, 9.776, 10.829], [4.122, 8.784, 13.445], [6.523, 1.489, 13.044], [5.001, 9.652, 10.305], [0.422, 7.996, 5.449], [2.588, 0.339, 10.536], [4.993, 6.373, 13.785], [5.566, 8.122, 10.257], [3.931, 3.467, 7.36], [6.352, 2.299, 7.459], [4.395, 0.877, 6.548], [0.125, 0.099, 5.392], [2.744, 9.601, 5.598], [8.731, 3.803, 13.108], [3.509, 1.759, 14.224], [9.46, 7.758, 6.179], [2.089, 8.317, 11.092], [7.792, 2.586, 6.806], [8.871, 6.288, 5.959], [5.312, 8.297, 16.339], [8.095, 3.727, 10.541], [1.504, 4.519, 13.764], [8.246, 1.367, 5.816], [7.227, 9.319, 12.357], [8.867, 2.793, 8.017], [0.482, 2.193, 13.558], [2.251, 5.004, 8.89], [7.91, 5.144, 8.34], [1.489, 7.081, 11.951], [3.472, 9.816, 8.371], [0.161, 9.567, 9.83], [3.827, 1.313, 18.124], [8.798, 9.363, 12.844], [1.192, 10.168, 22.337], [8.272, 10.291, 18.696], [6.7, 9.114, 13.92], [2.308, 5.252, 16.666], [-0.232, 3.876, 15.958], [6.434, 6.67, 22.34], [5.455, 10.467, 18.489], [7.253, 6.212, 15.11], [1.506, 8.418, 20.521], [9.249, 10.173, 22.288], [9.246, 6.677, 22.295], [8.217, 8.441, 16.498], [2.543, 8.142, 16.663], [5.287, 1.42, 21.909], [4.036, 4.927, 20.327], [7.878, 6.673, 20.818], [8.132, 2.615, 18.564], [4.153, 8.698, 18.07], [4.036, 1.42, 20.322], [6.762, 4.922, 20.524], [6.713, 6.893, 16.982], [6.761, 1.421, 20.524], [-0.046, 6.779, 17.566], [3.992, 6.68, 22.286], [6.598, 10.65, 15.963], [3.093, 2.687, 12.98], [5.29, 4.922, 21.912], [4.904, 9.751, 14.981], [6.76, 8.422, 20.527], [3.977, 5.231, 18.227], [1.509, 1.42, 20.52], [9.288, 1.422, 20.334], [9.248, 3.171, 22.289], [6.435, 10.172, 22.34], [1.507, 4.924, 20.515], [2.624, 10.169, 20.804], [3.993, 10.173, 22.277], [10.034, 1.134, 18.32], [9.346, 8.32, 18.209], [0.044, 1.42, 21.915], [9.288, 4.924, 20.335], [5.286, 8.421, 21.913], [2.991, 3.292, 18.507], [0.044, 4.921, 21.916], [2.657, 6.687, 18.725], [0.042, 8.419, 21.919], [2.826, 10.13, 18.776], [1.19, 6.666, 22.338], [0.241, 9.768, 17.968], [1.191, 3.174, 22.332], [-0.115, 9.616, 14.718], [5.469, 2.473, 17.373], [9.304, 2.697, 14.543], [2.627, 6.672, 20.807], [7.876, 10.172, 20.816], [3.994, 3.172, 22.276], [8.896, 4.142, 17.519], [6.435, 3.171, 22.336], [4.833, 5.099, 16.478], [7.908, 6.98, 18.666], [7.878, 3.171, 20.815], [8.294, 9.919, 15.137], [2.626, 3.173, 20.802], [5.174, 6.882, 18.402], [0.113, 3.187, 18.334], [9.289, 8.418, 20.334], [7.049, 4.927, 17.52], [1.509, 3.344, 16.867], [6.953, 1.055, 17.674], [4.036, 8.42, 20.324], [9.132, 0.942, 16.446], [2.877, 10.816, 14.411], [1.636, 6.789, 17.282], [7.829, 3.173, 16.026], [1.622, 10.027, 16.137], [3.857, 10.44, 16.602], [6.16, 3.849, 16.298], [6.432, 2.848, 12.248], [1.536, 1.393, 17.249], [3.443, 4.889, 14.578]]}, "notes_on_the_results": {"known_limit": "Where our DFT code holds a lanthanide's 4f shell in the core, it uses pslibrary's PAW files with an added f projector. That projector was set by agreement with VASP, so a repeat in VASP isn't wholly independent. "}, "run_times": ["melt and quench of 2 cells with the learned potential PET-MAD, 64 runs (154 atoms): 1,965 to 4,939 s each on 4 vCPUs (AMD EPYC, Intel Xeon).", "r²SCAN relaxation in our DFT code, 126 runs (154 atoms): 100 to 594 s each on 16 vCPUs (AMD EPYC, Intel Xeon).", "HSE06 single point in our DFT code, 4 runs (154 atoms): 413 to 609 s each on 16 vCPUs (AMD EPYC)."]}